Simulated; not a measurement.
{"formula": "Ba3In2P4", "space_group": "C2/c", "property": "large polarons", "method": {"name": "r²SCAN+rVV10, by Fröhlich's model and Feynman's solution of it, from the band masses, the Born charges and the vibrations at Γ, with the response to a field in r²SCAN", "program": "dft", "known_error": "In our tests on six simple semiconductors and halides, the electrons' coupling lay within 20% of the value that follows from measurements in five (listed by Devreese, arXiv:cond-mat/0004497) and was half of it in CuCl (whose measured phonon we took from memory), and holes, edges of d or f bands and compounds of Pb, Bi or Po weren't tested."}, "notes": ["Spin–orbit coupling is left out. Where an edge is made of the levels of In, other than s levels, it can change that carrier's mass severalfold, and the other values change with the mass.", "Masses are in electron masses, at the polar phonons' energy from each band edge, and α is the Fröhlich coupling. The model leaves out short-range forces, which can trap a carrier whatever its α.", "Here k is in the reciprocal vectors of the cell that is given.", "The remaining notes are on the crystal's structure and ground state.", "The gap in r²SCAN+rVV10 is typically 20 to 30% too narrow, by our tests."], "caution": "Some of these results are doubtful; see the notes after them.", "values": {"electron_frohlich_coupling": 1.23, "electron_polaron_binding_meV": 34, "electron_polaron_mass_m_e": 0.76, "hole_frohlich_coupling": 1.06, "hole_polaron_binding_meV": 30, "hole_polaron_mass_m_e": 0.6, "mean_longitudinal_polar_phonon_meV": 27}, "structure": {"cell": {"a": 14.012, "b": 10.871, "c": 7.07, "beta": 90.14}, "sites": [["Ba", "4e", 0, 0.0989, 0.25], ["Ba", "8f", 0.1225, 0.3705, 0.5438], ["In", "8f", 0.2037, 0.1224, 0.9158], ["P", "8f", 0.1162, 0.3253, 0.027], ["P", "8f", 0.1581, 0.0854, 0.568]], "relaxed_in": "r²SCAN+rVV10", "starting_structure": "a calculated one from the Materials Project"}, "ground_state": {"method": "r²SCAN+rVV10", "program": "dft", "energy_above_hull_meV_per_atom": 0, "magnetic_order": "none"}, "notes_on_the_results": {"notes": ["ε∞ is 8.46 and ε₀ is 18.2, and 1/ε∞ − 1/ε₀, as a mean over directions, is 0.0631. The longitudinal polar modes that screen most lie between 12 and 40 meV. One mean stands for them only roughly.", "Electrons, at a point near k = (0.16, 0, 0.03): the conductivity mass is 0.57, and α uses ⟨√m⟩² = 0.70, over 2 bands. Summed over the polar modes, α is 1.23, and with a mean phonon of 27 meV the length √(ħ/2mω) is 14.2 Å. The polaron is bound by 33.8 meV, and its mass is 0.76. With the band's anisotropy, the coupling is taken to add to the polaron's mass as α = 1.54 would in a round band. By direction and band, the masses run from about 0.30 to 3.4 or more, so one mass stands for them only roughly. Another valley at a point near k = (0.35, 0, 0.44), 0.06 eV further from the gap, is left out.", "Holes, at Γ: the conductivity mass is 0.46, and α uses ⟨√m⟩² = 0.56. Summed over the polar modes, α is 1.06, and with a mean phonon of 28 meV the length √(ħ/2mω) is 15.6 Å. The polaron is bound by 29.8 meV, and its mass is 0.60. With the band's anisotropy, the coupling is taken to add to the polaron's mass as α = 1.44 would in a round band. By direction and band, the masses run from about 0.20 to 1.4 or more, so one mass stands for them only roughly.", "With so narrow a calculated gap, ε∞ and a light band's mass can be far off, and the polarons' values with them.", "The remaining notes are on the crystal's structure and ground state.", "Learned potentials relaxed some other structures of this formula and put them higher, and DFT didn't calculate them, so one may still be lower."]}, "run_times": {"this_property": ["r²SCAN+rVV10 finite-difference Γ-point phonons with their ground state (18 atoms, 48 k-points): 4.1 min on 16 vCPUs (AMD EPYC).", "r²SCAN DFPT permittivity and Born charges with their ground state (18 atoms, 48 k-points, further k-points of its own for the field's response): 3.0 min on 16 vCPUs (AMD EPYC).", "r²SCAN+rVV10 single point with band energies, 4 runs (18 atoms, 24 k-points): from 11 s (bands at 22 k-points) to 34 s (bands at 196 k-points) on 16 vCPUs (AMD EPYC), summing to 83 s.", "Together these used 2.3 vCPU-hours."]}}